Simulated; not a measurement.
{"formula": "TaCoPd", "space_group": "C2/m", "property": "magnetic ground state among collinear orders", "method": {"name": "r²SCAN", "program": "dft", "known_error": "On metals of V to Ni other than oxides and halides in our tests, it told rightly whether a magnet has a net moment or is an antiferromagnet in 82 of 96, made strong magnets' net moments 14% too large on average, and gave moments to 13 of 22 that have no magnetic order. Its competing phases and elements may have used any of our builds. Put on one zero, their energies agreed within 0.13 meV per atom in nine of ten, but about one magnetic run in fifty ended in another state."}, "notes": ["The moments are spins alone, and a site's is that within a sphere whose radius is about 0.4 of its atom's shortest bond.", "The values with spin–orbit coupling rest on a further run, with no atom moved and the spins started along c. All the others leave it out.", "r²SCAN puts the magnetic metals Cr, Fe and Co too low in energy beside many of their compounds, so one that has been made can seem unstable, most of all where that element is among its competing phases.", "Plain r²SCAN's moments in the antiferromagnetic metals that we tested were about right where the measured ones are large, but 1 to 2 μB too high where those are about 2 μB or less. Plain r²SCAN also gives moments, small or large, to many metals that have no magnetic order."], "caution": "Some of these results are doubtful; see the notes after them.", "structure": {"cell": {"a": 9.029, "b": 3.138, "c": 6.559, "beta": 110.17}, "sites": [["Ta", "4i", 0.0133, 0, 0.2417], ["Co", "4i", 0.3394, 0, 0.9537], ["Pd", "4i", 0.3306, 0, 0.3916]], "relaxed_in": "r²SCAN", "starting_structure": "a calculated one from the Alexandria database"}, "values": {"magnetic_order": "antiferromagnetic", "kind_of_order_is_decided_in_this_method": true, "net_moment_μB_per_formula_unit": 0.0, "site_moments_μB": {"Ta": [0.03, -0.03], "Co": [1.55, -1.55]}, "with_spin_orbit": {"sizes_of_spin_moments_μB": {"Co": 1.54}}, "without_it_on_the_same_k_points": {"sizes_of_spin_moments_μB": {"Co": 1.55}}, "list_of_orders": [{"order": "the ground state's order (spins opposed in none of the Co–Co pairs at 2.46 Å, all at 2.76 Å and none at 5.79 Å)", "energy_meV_per_magnetic_atom": -50}, {"order": "spins opposed in none of the Co–Co pairs at 2.46 Å, all at 2.76 Å and all at 5.79 Å", "energy_meV_per_magnetic_atom": -44}, {"order": "parallel spins", "energy_meV_per_magnetic_atom": 0}, {"order": "spins opposed in none of the Co–Co pairs at 2.46 Å, none at 2.76 Å and all at 5.79 Å", "energy_meV_per_magnetic_atom": 9.8}, {"order": "spins opposed in all of the Co–Co pairs at 2.46 Å, all at 2.76 Å and all at 5.79 Å", "energy_meV_per_magnetic_atom": 118}]}, "ground_state": {"method": "r²SCAN", "program": "dft", "energy_above_hull_meV_per_atom": 28}, "notes_on_the_results": {"notes": ["By their coarse meshes of k-points, the list's energies can be several meV off.", "Spins are parallel out to 2.47 Å, and opposed in all of the Co–Co pairs at 2.75 Å and in none at 3.14 Å. The spins form alternating (101) layers, 2.2 Å apart.", "This is the lowest state found from 13 collinear starts. The list's distances and energies, per Co, are from rougher runs with fewer k-points, on the structure relaxed from parallel spins. With the two compared states relaxed and with the full k-points, this state lies 53 meV per Co below parallel spins. The list leaves out further states, from +43 up."]}}